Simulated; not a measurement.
{"series": "Ions by the loss of L from LaCl3L (L neutral), in the gas", "what_changes": "the ligand L", "about": "These values are gathered from the members' own records, and the series may have further members that aren't given here. A pair of members is compared in the methods that have both. The methods disagree on it if two put it in opposite orders, each by more than any stated margin, and it's otherwise too close to tell if one is within that margin. Signs are counted likewise. A percentage is null where the mean size is within the margin. Agreement between methods doesn't show that they're right.", "quantities": [{"quantity": "the threshold at 0 K of dissociative ionisation, in eV", "methods_and_checks": ["A threshold is the least energy that an electron has to bring for the parts at rest, with no barrier or resonance calculated, and a negative one means that the step gives out energy. Single points in PySCF, in a triple-zeta basis with diffuse functions (quadruple zeta for CCSD(T)), on ωB97X-D3(BJ) structures, with a shared spin–orbit shift and, unless the value is vertical, zero-point energy. A member may never have been made. Each ion has the lowest form that any start reached. Other isomers weren't searched for, and may lie lower. The check that follows covers only the members that are marked as within it. On 16 measured thresholds of dissociative ionisation (of halomethanes, three hydrides and three carbonyls), ωB97M-V is off by a mean of 0.25 eV (2.1%), which passes the limit of 3% that was set beforehand, as do its trends."], "members": [{"member": "e⁻ + LaCl3(C2H4) → LaCl3⁺ + C2H4 + 2 e⁻ (L = C2H4, ethylene)", "ωB97M-V": 10.8, "PBE0-D3(BJ)": 10.61, "r²SCAN-D4": 10.53, "B2GP-PLYP-D3(BJ)": 10.86, "CCSD(T)": 10.87}, {"member": "e⁻ + LaCl3(CO) → LaCl3⁺ + CO + 2 e⁻ (L = CO, carbonyl)", "ωB97M-V": 10.58, "PBE0-D3(BJ)": 10.43, "r²SCAN-D4": 10.35, "B2GP-PLYP-D3(BJ)": 10.65, "CCSD(T)": 10.67}, {"member": "e⁻ + LaCl3(PH3) → LaCl3⁺ + PH3 + 2 e⁻ (L = PH3, phosphine)", "ωB97M-V": 10.76, "PBE0-D3(BJ)": 10.64, "r²SCAN-D4": 10.52, "B2GP-PLYP-D3(BJ)": 10.92, "CCSD(T)": 10.86}, {"member": "e⁻ + LaCl3(PMe3) → LaCl3⁺ + PMe3 + 2 e⁻ (L = PMe3, trimethylphosphine)", "ωB97M-V": 11.35, "PBE0-D3(BJ)": 11.28, "r²SCAN-D4": 11.13, "B2GP-PLYP-D3(BJ)": 11.55}, {"member": "e⁻ + LaCl3(AsH3) → LaCl3⁺ + AsH3 + 2 e⁻ (L = AsH3, arsine)", "ωB97M-V": 10.68, "PBE0-D3(BJ)": 10.54, "r²SCAN-D4": 10.41, "B2GP-PLYP-D3(BJ)": 10.86, "CCSD(T)": 10.75}, {"member": "e⁻ + LaCl3(NH3) → LaCl3⁺ + NH3 + 2 e⁻ (L = NH3, ammine)", "ωB97M-V": 11.36, "PBE0-D3(BJ)": 11.17, "r²SCAN-D4": 11.07, "B2GP-PLYP-D3(BJ)": 11.4, "CCSD(T)": 11.43}, {"member": "e⁻ + LaCl3(NHMe2) → LaCl3⁺ + HNMe2 + 2 e⁻ (L = NHMe2, dimethylamine)", "ωB97M-V": 11.56, "PBE0-D3(BJ)": 11.37, "r²SCAN-D4": 11.26, "B2GP-PLYP-D3(BJ)": 11.66, "CCSD(T)": 11.68}, {"member": "e⁻ + LaCl3(NMe3) → LaCl3⁺ + NMe3 + 2 e⁻ (L = NMe3, trimethylamine)", "ωB97M-V": 11.62, "PBE0-D3(BJ)": 11.42, "r²SCAN-D4": 11.31, "B2GP-PLYP-D3(BJ)": 11.76}, {"member": "e⁻ + LaCl3(py) → LaCl3⁺ + pyridine + 2 e⁻ (L = py, pyridine)", "ωB97M-V": 11.5, "PBE0-D3(BJ)": 11.32, "r²SCAN-D4": 11.21, "B2GP-PLYP-D3(BJ)": 11.63}, {"member": "e⁻ + LaCl3(NCMe) → LaCl3⁺ + MeCN + 2 e⁻ (L = NCMe, acetonitrile)", "ωB97M-V": 11.27, "PBE0-D3(BJ)": 11.08, "r²SCAN-D4": 10.99, "B2GP-PLYP-D3(BJ)": 11.34, "CCSD(T)": 11.35}, {"member": "e⁻ + LaCl3(OH2) → LaCl3⁺ + H2O + 2 e⁻ (L = OH2, aqua)", "ωB97M-V": 11.13, "PBE0-D3(BJ)": 10.91, "r²SCAN-D4": 10.84, "B2GP-PLYP-D3(BJ)": 11.15, "CCSD(T)": 11.2}, {"member": "e⁻ + LaCl3(OMe2) → LaCl3⁺ + Me2O + 2 e⁻ (L = OMe2, dimethyl ether)", "ωB97M-V": 11.33, "PBE0-D3(BJ)": 11.1, "r²SCAN-D4": 11.02, "B2GP-PLYP-D3(BJ)": 11.42, "CCSD(T)": 11.44}, {"member": "e⁻ + LaCl3(thf) → LaCl3⁺ + THF + 2 e⁻ (L = thf, tetrahydrofuran)", "ωB97M-V": 11.5, "PBE0-D3(BJ)": 11.27, "r²SCAN-D4": 11.18, "B2GP-PLYP-D3(BJ)": 11.6}, {"member": "e⁻ + LaCl3(SMe2) → LaCl3⁺ + Me2S + 2 e⁻ (L = SMe2, dimethyl sulfide)", "ωB97M-V": 11.19, "PBE0-D3(BJ)": 11.06, "r²SCAN-D4": 10.94, "B2GP-PLYP-D3(BJ)": 11.35, "CCSD(T)": 11.28}], "agreement": {"margin": 0.05, "all methods": {"on_each_member's_sign": {"agree": 14, "disagree": 0}, "on_each_pair's_order": {"agree": 77, "disagree": 0, "too_close_to_tell": 14}}, "PBE0-D3(BJ) against ωB97M-V": {"on_each_member's_sign": {"agree": 14, "disagree": 0}, "on_each_pair's_order": {"agree": 79, "disagree": 0, "too_close_to_tell": 12}, "mean_difference": -0.174, "mean_absolute_difference_as_percent_of_the_mean_size": 1.6, "mean_absolute_difference_in_changes_between_members_as_percent_of_their_mean_size": 13.0}, "r²SCAN-D4 against ωB97M-V": {"on_each_member's_sign": {"agree": 14, "disagree": 0}, "on_each_pair's_order": {"agree": 81, "disagree": 0, "too_close_to_tell": 10}, "mean_difference": -0.276, "mean_absolute_difference_as_percent_of_the_mean_size": 2.5, "mean_absolute_difference_in_changes_between_members_as_percent_of_their_mean_size": 9.1}, "B2GP-PLYP-D3(BJ) against ωB97M-V": {"on_each_member's_sign": {"agree": 14, "disagree": 0}, "on_each_pair's_order": {"agree": 81, "disagree": 0, "too_close_to_tell": 10}, "mean_difference": 0.109, "mean_absolute_difference_as_percent_of_the_mean_size": 1.0, "mean_absolute_difference_in_changes_between_members_as_percent_of_their_mean_size": 16.1}, "CCSD(T) against ωB97M-V": {"on_each_member's_sign": {"agree": 10, "disagree": 0}, "on_each_pair's_order": {"agree": 43, "disagree": 0, "too_close_to_tell": 2}, "mean_difference": 0.087, "mean_absolute_difference_as_percent_of_the_mean_size": 0.8, "mean_absolute_difference_in_changes_between_members_as_percent_of_their_mean_size": 5.3}}}, {"quantity": "the threshold at 0 K of dissociative attachment, with the electron on what remains, in eV", "methods_and_checks": ["A threshold is the least energy that an electron has to bring for the parts at rest, with no barrier or resonance calculated, and a negative one means that the step gives out energy. Single points in PySCF, in a triple-zeta basis with diffuse functions (quadruple zeta for CCSD(T)), on ωB97X-D3(BJ) structures, with a shared spin–orbit shift and, unless the value is vertical, zero-point energy. A member may never have been made. Each ion has the lowest form that any start reached. Other isomers weren't searched for, and may lie lower. Thresholds of attachment aren't checked against measurements."], "members": [{"member": "e⁻ + LaCl3(C2H4) → LaCl3⁻ + C2H4 (L = C2H4, ethylene)", "ωB97M-V": -0.67, "PBE0-D3(BJ)": -0.79, "r²SCAN-D4": -0.83, "B2GP-PLYP-D3(BJ)": -0.71, "CCSD(T)": -0.82}, {"member": "e⁻ + LaCl3(CO) → LaCl3⁻ + CO (L = CO, carbonyl)", "ωB97M-V": -0.89, "PBE0-D3(BJ)": -0.97, "r²SCAN-D4": -1.01, "B2GP-PLYP-D3(BJ)": -0.93, "CCSD(T)": -1.02}, {"member": "e⁻ + LaCl3(PH3) → LaCl3⁻ + PH3 (L = PH3, phosphine)", "ωB97M-V": -0.72, "PBE0-D3(BJ)": -0.76, "r²SCAN-D4": -0.85, "B2GP-PLYP-D3(BJ)": -0.66, "CCSD(T)": -0.83}, {"member": "e⁻ + LaCl3(PMe3) → LaCl3⁻ + PMe3 (L = PMe3, trimethylphosphine)", "ωB97M-V": -0.13, "PBE0-D3(BJ)": -0.12, "r²SCAN-D4": -0.24, "B2GP-PLYP-D3(BJ)": -0.03}, {"member": "e⁻ + LaCl3(AsH3) → LaCl3⁻ + AsH3 (L = AsH3, arsine)", "ωB97M-V": -0.8, "PBE0-D3(BJ)": -0.86, "r²SCAN-D4": -0.95, "B2GP-PLYP-D3(BJ)": -0.72, "CCSD(T)": -0.94}, {"member": "e⁻ + LaCl3(NH3) → LaCl3⁻ + NH3 (L = NH3, ammine)", "ωB97M-V": -0.12, "PBE0-D3(BJ)": -0.23, "r²SCAN-D4": -0.29, "B2GP-PLYP-D3(BJ)": -0.18, "CCSD(T)": -0.26}, {"member": "e⁻ + LaCl3(NHMe2) → LaCl3⁻ + HNMe2 (L = NHMe2, dimethylamine)", "ωB97M-V": 0.08, "PBE0-D3(BJ)": -0.03, "r²SCAN-D4": -0.1, "B2GP-PLYP-D3(BJ)": 0.09, "CCSD(T)": -0.02}, {"member": "e⁻ + LaCl3(NMe3) → LaCl3⁻ + NMe3 (L = NMe3, trimethylamine)", "ωB97M-V": 0.14, "PBE0-D3(BJ)": 0.02, "r²SCAN-D4": -0.06, "B2GP-PLYP-D3(BJ)": 0.19}, {"member": "e⁻ + LaCl3(py) → LaCl3⁻ + pyridine (L = py, pyridine)", "ωB97M-V": 0.03, "PBE0-D3(BJ)": -0.08, "r²SCAN-D4": -0.15, "B2GP-PLYP-D3(BJ)": 0.05}, {"member": "e⁻ + LaCl3(NCMe) → LaCl3⁻ + MeCN (L = NCMe, acetonitrile)", "ωB97M-V": -0.21, "PBE0-D3(BJ)": -0.32, "r²SCAN-D4": -0.37, "B2GP-PLYP-D3(BJ)": -0.24, "CCSD(T)": -0.34}, {"member": "e⁻ + LaCl3(OH2) → LaCl3⁻ + H2O (L = OH2, aqua)", "ωB97M-V": -0.34, "PBE0-D3(BJ)": -0.49, "r²SCAN-D4": -0.52, "B2GP-PLYP-D3(BJ)": -0.43, "CCSD(T)": -0.5}, {"member": "e⁻ + LaCl3(OMe2) → LaCl3⁻ + Me2O (L = OMe2, dimethyl ether)", "ωB97M-V": -0.14, "PBE0-D3(BJ)": -0.3, "r²SCAN-D4": -0.34, "B2GP-PLYP-D3(BJ)": -0.16, "CCSD(T)": -0.25}, {"member": "e⁻ + LaCl3(thf) → LaCl3⁻ + THF (L = thf, tetrahydrofuran)", "ωB97M-V": 0.02, "PBE0-D3(BJ)": -0.13, "r²SCAN-D4": -0.18, "B2GP-PLYP-D3(BJ)": 0.03}, {"member": "e⁻ + LaCl3(SMe2) → LaCl3⁻ + Me2S (L = SMe2, dimethyl sulfide)", "ωB97M-V": -0.29, "PBE0-D3(BJ)": -0.34, "r²SCAN-D4": -0.43, "B2GP-PLYP-D3(BJ)": -0.23, "CCSD(T)": -0.42}], "agreement": {"margin": 0.05, "all methods": {"on_each_member's_sign": {"agree": 9, "disagree": 2, "too_close_to_tell": 3}, "on_each_pair's_order": {"agree": 76, "disagree": 0, "too_close_to_tell": 15}}, "PBE0-D3(BJ) against ωB97M-V": {"on_each_member's_sign": {"agree": 10, "disagree": 0, "too_close_to_tell": 4}, "on_each_pair's_order": {"agree": 78, "disagree": 0, "too_close_to_tell": 13}, "mean_difference": -0.0971, "mean_absolute_difference_as_percent_of_the_mean_size": 30.1, "mean_absolute_difference_in_changes_between_members_as_percent_of_their_mean_size": 13.6}, "r²SCAN-D4 against ωB97M-V": {"on_each_member's_sign": {"agree": 10, "disagree": 2, "too_close_to_tell": 2}, "on_each_pair's_order": {"agree": 82, "disagree": 0, "too_close_to_tell": 9}, "mean_difference": -0.163, "mean_absolute_difference_as_percent_of_the_mean_size": 49.8, "mean_absolute_difference_in_changes_between_members_as_percent_of_their_mean_size": 8.8}, "B2GP-PLYP-D3(BJ) against ωB97M-V": {"on_each_member's_sign": {"agree": 11, "disagree": 0, "too_close_to_tell": 3}, "on_each_pair's_order": {"agree": 81, "disagree": 0, "too_close_to_tell": 10}, "mean_difference": 0.00786, "mean_absolute_difference_as_percent_of_the_mean_size": 14.6, "mean_absolute_difference_in_changes_between_members_as_percent_of_their_mean_size": 16.9}, "CCSD(T) against ωB97M-V": {"on_each_member's_sign": {"agree": 9, "disagree": 0, "too_close_to_tell": 1}, "on_each_pair's_order": {"agree": 42, "disagree": 0, "too_close_to_tell": 3}, "mean_difference": -0.13, "mean_absolute_difference_as_percent_of_the_mean_size": 30.5, "mean_absolute_difference_in_changes_between_members_as_percent_of_their_mean_size": 5.6}}}]}